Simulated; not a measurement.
{"formula": "Sr2CaTeO6", "space_group": "P2_1/c", "property": "band gap under pressure", "method": {"name": "r²SCAN, from cells of slightly less and more volume with the shape and atoms relaxed, at 0 K", "program": "dft", "known_error": "In our tests of r²SCAN on nine mostly stiff crystals without moments, the gap's dE/d ln V was on average 1.0 eV from the measured one and its dE/dP 7 meV per GPa, though a soft crystal's error per GPa can be many times that."}, "notes": ["The slopes leave out spin–orbit coupling, which can change them.", "The remaining notes are on the crystal's structure and ground state.", "The gap in r²SCAN is typically 20 to 30% too narrow, by our tests."], "structure": {"cell": {"a": 5.795, "b": 5.858, "c": 10.037, "beta": 125.04}, "sites": [["Sr", "4e", 0.258, 0.0362, 0.7499], ["Ca", "2a", 0, 0, 0], ["Te", "2d", 0.5, 0, 0.5], ["O", "4e", 0.1958, 0.0226, 0.2723], ["O", "4e", 0.273, 0.6927, 0.0379], ["O", "4e", 0.3551, 0.2342, 0.0435]], "relaxed_in": "r²SCAN", "starting_structure": "a measured one from the Crystallography Open Database"}, "values": {"gap_slope_with_pressure_meV_per_GPa": 71.2, "gap_slope_with_log_volume_eV": -8.61, "least_direct_gap_slope_with_log_volume_eV": -8.54, "hydrostatic_bulk_modulus_GPa": 121}, "ground_state": {"method": "r²SCAN", "program": "dft", "energy_above_hull_meV_per_atom": 0, "band_gap_eV": 4.33, "band_gap_with_spin_orbit_eV": 4.33, "magnetic_order": "none"}, "notes_on_the_results": {"notes": ["With 2% less and more volume (steps of 0.02 in ln V), and the shape and atoms relaxed, the pressure changes by +2.53 and −2.31 GPa, which is a bulk modulus of 121 GPa. Each 1% of volume changes a by 0.29%, b by 0.37% and c by 0.32%, and the angles too.", "The r²SCAN gap changes by +175 meV when squeezed and by −170 meV when stretched, so dE/d ln V is −8.61 eV and dE/dP is 71.2 meV per GPa.", "The least direct gap changes by +173 meV when squeezed and by −168 meV when stretched, so its dE/d ln V is −8.54 eV and its dE/dP is 70.6 meV per GPa."]}, "run_times": {"this_property": ["r²SCAN relaxation in a fixed cell, 7 runs (20 atoms, 150 k-points): from 13 s (1 step) to 25 s (4 steps) on 16 vCPUs (AMD EPYC), summing to 2.3 min.", "r²SCAN single point with band energies, 3 runs (20 atoms, 36 k-points, bands at 59 k-points): 13 to 14 s each on 16 vCPUs (AMD EPYC), summing to 40 s.", "Together these used 48 vCPU-minutes."]}}